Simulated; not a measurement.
{"film": "amorphous In–Ga–Mg oxide (In:Ga:Mg = 1:1:1)", "defect": "an oxygen vacancy", "series": "Oxygen vacancies in amorphous In–Ga–Mg oxide (In:Ga:Mg = 1:1:1), from site to site", "method": "Plane-wave PAW DFT in our DFT code, at the one k-point (¼, ¼, ¼) and at the film's own fixed lattice. r²SCAN found the structures, with the middle of a smooth cutoff at 330 eV in the searches and then at 540 eV. HSE06, DD-PBE0 and HISS are single points at those structures, at 510 eV. DD-PBE0 has 1/ε∞ = 0.3 of exact exchange, by the film's calculated ε∞, and HISS is a double range-separated hybrid. An even number of electrons was relaxed without spin, and then tested for a lower magnetic state in r²SCAN, but in the hybrids only at saddles with a narrow gap. \"HSE06, relaxed\" is no single point, but has each structure converged again in HSE06. At each charge DFT relaxed starting structures about the site, and for a full shell that stayed there a learned potential proposed more. The lowest form at the site was taken, which needn't be the lowest in the cell. Where hops were searched, it then settled, step by step, into any lower minimum that it reaches with its electrons kept, either over less than 0.2 eV or, if that minimum is no hop away, by a way no higher than its lowest hop. Values are for the settled form unless they say otherwise. A vacancy lies at that O site of the perfect film which is left over when all O are matched to those by the least movement, so it can move while trapped electrons stay on some of the same metals. An ionised one often settles at another site, and its main level then includes that move. Annealing, which wasn't done, would let an ionised one find lower sites and the glass close up further about it, and so raise its levels. Where no other start held two electrons, some moved metals or an O by 1 to 3 Å to make room for them, and how fast such a form arises is unknown. A formation energy has the Fermi level at the conduction edge, counts O from ½O₂ and H from ½H₂ at rest, and has Kumagai and Oba's correction for a charge's images. A level (q/q′) is the Fermi level at which those charges tie. Levels are counted from the same method's conduction edge in the perfect cell, with its atoms at rest, so a negative one is in the gap and a positive one in the band. That edge is at Γ, from a 2×2×2 mesh. Electrons that spread over more than a quarter of the atoms are the band's, and give no value. Atoms' shares and charges, lengths and harmonic wavenumbers are r²SCAN's. A free energy adds the ideal gas and three modes for each atom that comes or goes, and no other change in the film's vibrations or edges. To see whether the glass itself had relaxed, each full shell's form was undone, with any missing O put back in the best of up to 25 holes. A form one hop away wasn't, and may include such a gain. It's the end of one of the lowest few hops, and others may end lower. A metal counts as bonded to O and to H within 2.65 and 2.45 Å for In, 2.35 and 2.2 Å for Ga and 2.65 and 2.45 Å for Mg. A bond to O is broken or made if it passes that by 0.15 Å on both sides. Coordinates are in Å from the O, the vacant site, the H or the middle of two H.", "film's_making": "The film is modelled by 6 cubic and periodic cells of 154 atoms, with no surface and no hydrogen of their own. They're fully oxidised (In at +3, Ga at +3, Mg at +2), so no cation dopes them, and they have no carriers. A learned potential cooled each from a melt, at 30 K/ps from 1,900 to 700 K, at no pressure. Its cations began mixed at random, and cells so small can't show whether they would separate. r²SCAN relaxed the cells to zero pressure, though a cube keeps a shear stress, mostly of 1 to 2 GPa, and aged them: it put a vacancy (neutral, and +2) or a proton at each O, or a hydride beside each metal atom, relaxed, undid that and relaxed again, and kept forms that were over 0.04 eV lower with no O–O or metal–metal bond. A wider search can still find lower ones. A sputtered or ALD film isn't made so, and its structure may differ.", "known_errors": "A random sample of defects was repeated, across some tens of amorphous oxides of In or Sn with various other cations. At the same structures, 34 r²SCAN levels differed in VASP by 0.03 eV, and 70 formation energies by 0.05 (root mean squares; 2 and 4% of the gap). From each method's conduction edge, 136 levels lay on average 0.53 eV higher in r²SCAN than in the RPA with G₀W₀'s edge, and 0.38 higher in HSE06 (20 and 14% of G₀W₀'s gap). DD-PBE0's and HISS's differed from the RPA's by 2 and 4% of it (root mean squares), though their gaps are 19 and 23% wider. None of those was a one-electron level, or that of a hydroxyl's own search. The following tests are of the same methods in amorphous In–Ga–Zn oxides, and not in this film. At 34 sites r²SCAN's search was repeated with twice the effort and another seed. Of their 60 forms, 49 kept their energy within 0.05 eV. Seven came out lower, by up to 0.4 eV (about 30% of r²SCAN's gap), and four higher, by up to 0.75. Forms in five compositions were relaxed again in cells eight times as large, in r²SCAN at the lower cutoff and with no new search. Some bare vacancies then gave their electrons to the band, and fell by 0.4 to 1.5 eV (30% of r²SCAN's gap or more), so the small cell can hold forms that a film wouldn't. They were all three neutral ones whose filled level lay within 0.3 eV of the conduction edge, three of 13 from there to 0.7, and seven of nine at +1 within 0.6, but none of 13 deeper forms. With electrons kept at the defect, 39 levels moved by 0.05 eV (root mean square; 4% of that gap), and 81 formation energies by 0.06, but 20 others, in which more than five atoms move over 0.5 Å, by 0.18 (15%). Where the ionised vacancy barely stays at its site, how far it settles depends on the search. ", "lab_check": "Nothing that this method gives for defects in this film has been checked against measurements. Against six measured amorphous oxides with Sn or Mg, HSE06's gaps were on average 31% too narrow, and HISS's and DD-PBE0's 12 and 15% off (root mean squares). What follows is of the same method in oxides of In, Ga and Zn alone. We found no measured thermodynamic level or formation energy of this defect in an amorphous film, so those and their trends with composition are unchecked. In crystalline ZnO, each method makes the vacancy deep, with no stable +1 charge, as is observed. Its filled level's depth there was 32% (1.0 eV) less than its absorption peak's energy in HSE06, which misses our bar of 0.8 eV, and 9 to 11% less in DD-PBE0 and HISS. With no bar set, 53 neutral vacancies' filled levels in amorphous InGaZnO₄ were compared with the mean optical depths of states in two sorts of transistor, which were put down to vacancies only by comparison with DFT. On average HSE06's were 17 and 31% too shallow, DD-PBE0's 36 and 13% too deep, and HISS's within 15%. HSE06's gap of amorphous InGaZnO₄ is 21% under measured ones, and DD-PBE0's and HISS's are 8 to 9% over.", "cell": {"atoms": "In22 Ga22 Mg22 O88", "side_Å": 12.43, "film's_density_g/cm³": 5.2}, "site": "cell 1, site 88 (Ga2Mg), an O that was chosen at random, apart from its cell's others", "that_O_in_the_perfect_film": {"its_metals_(and_how_many_O_each_has)": "Ga at 1.80 Å (4 O), Ga at 1.82 Å (4 O), Mg at 2.08 Å (6 O)", "Bader_charge_e": -1.4, "electron's_potential_energy_over_the_mean_at_O_eV": -0.19, "atoms_within_3.5_Å_xyz": "O 0.00 0.00 0.00; Ga -1.37 -0.44 1.08; Ga 0.26 0.01 -1.80; Mg 1.70 -1.14 0.35; O 2.00 -0.64 -1.70; O 2.04 0.46 1.78; O -1.78 -2.13 0.51; O -0.98 -0.96 -2.64; O 0.65 1.71 -2.44; O -1.05 -0.23 2.88; Mg -2.13 -1.85 -1.39; O 0.99 -2.26 1.96; O -1.85 2.41 -0.95; O -3.03 0.37 1.13; In 0.48 1.34 3.03; In 0.05 3.28 -0.80"}, "cell's_gap_eV": {"r²SCAN": 2.1, "HSE06": 3.09, "DD-PBE0": 4.25, "HISS": 3.97, "HSE06, relaxed": 3.17}, "calculated_static_permittivity_in_the_correction": 12.0, "charges": [{"charge": "+2", "starting_structures": "28, of which 5 went to another place or bonding", "has_settled_at_another_O_site": {"its_metals_(and_how_many_O_each_has)": "Mg at 2.02 Å (4 O), In at 2.09 Å (5 O), Mg at 2.25 Å (5 O), Mg at 2.35 Å (6 O)", "Bader_charge_e": -1.52, "electron's_potential_energy_over_the_mean_at_O_eV": 0.64}, "from_the_chosen_site_Å": 3.18, "film's_change": {"furthest_move": "O by 2.09 Å", "move_over_0.5_Å": "9 O, 5 Mg, 3 In and 3 Ga", "bonds_broken": "2 In–O, 1 Ga–O and 8 Mg–O", "bonds_made": "3 In–O, 4 Ga–O and 8 Mg–O"}, "atoms_within_3.5_Å_xyz": "O 1.53 -1.30 0.51; In 2.17 0.78 0.06; Mg -0.30 -0.86 -2.42; Mg -1.44 0.19 2.18; O -1.33 0.92 -2.11; O -1.20 -1.78 1.70; O 1.54 1.65 -1.76; Ga 0.53 -2.37 1.63; O -3.01 0.58 0.92; O 0.54 -2.71 -1.71; O 1.93 2.28 1.46; Mg -0.15 2.69 -2.07; Ga 2.24 -2.23 -1.25", "formation_energy_eV": {"r²SCAN": 3.64, "HSE06": 3.82, "DD-PBE0": 4.86, "HISS": 4.86, "HSE06, relaxed": 3.94}, "of_which_the_images'_correction_in_r²SCAN_eV": 0.39, "formation_energy_at_the_chosen_site,_before_it_settles_eV": {"r²SCAN": 5.15, "HSE06": 5.37, "DD-PBE0": 6.45, "HISS": 6.56, "HSE06, relaxed": 5.45}}, {"charge": "+1", "starting_structures": "2, of which 1 gave electrons to the conduction band", "trapped_electrons": {"of_the_highest_filled_level": "Ga with 3 O has 32% (and gains 0.55 e), Ga with 4 O has 9% (and gains 0.17 e)", "closest_of_those_metals": "Ga–Ga at 3.05 Å, against 3.34 in the perfect film"}, "film's_change": {"furthest_move": "O by 0.78 Å", "move_over_0.5_Å": "1 O", "bonds_broken": "1 Mg–O", "bonds_made": "1 Ga–O"}, "trapped_electrons'_Kohn–Sham_level_eV": {"r²SCAN": -1.34, "HSE06": -1.92, "DD-PBE0": -3.0, "HISS": -2.58, "HSE06, relaxed": -1.81}, "formation_energy_eV": {"r²SCAN": 4.86, "HSE06": 4.87, "DD-PBE0": 5.44, "HISS": 5.61, "HSE06, relaxed": 4.9}, "of_which_the_images'_correction_in_r²SCAN_eV": 0.1}, {"charge": "0", "starting_structures": "29", "trapped_electrons": {"of_the_highest_filled_level": "Ga with 3 O has 18% (and gains 0.64 e), Ga with 3 O has 16% (and gains 0.62 e)", "closest_of_those_metals": "Ga–Ga at 2.57 Å, against 3.34 in the perfect film"}, "film's_change": {"furthest_move": "Ga by 0.44 Å"}, "atoms_within_3.5_Å_xyz": "Ga 0.07 0.06 -1.40; Ga -1.19 -0.29 0.81; Mg 1.95 -1.42 0.30; O 1.84 -0.65 -1.55; O 1.94 0.41 1.62; O -1.71 -2.05 0.45; O -0.99 -0.22 2.70; O -0.96 -0.90 -2.58; O 0.56 1.67 -2.31; O -2.95 0.42 1.05; O 1.04 -2.30 1.94; Mg -2.16 -1.85 -1.43; O -1.89 2.50 -0.89; In 0.48 1.35 3.02; Mg 2.65 1.38 -1.58; In 0.04 3.35 -0.80", "trapped_electrons'_Kohn–Sham_level_eV": {"r²SCAN": -1.65, "HSE06": -2.34, "DD-PBE0": -3.42, "HISS": -3.01, "HSE06, relaxed": -2.34}, "formation_energy_eV": {"r²SCAN": 3.6, "HSE06": 3.5, "DD-PBE0": 3.61, "HISS": 3.95, "HSE06, relaxed": 3.5}, "a_lower_form_one_hop_away": {"hop": "the vacancy moves", "barrier_in_r²SCAN_eV": 1.44, "formation_energy_eV": {"r²SCAN": 3.53, "HSE06": 3.36, "DD-PBE0": 3.45, "HISS": 3.79, "HSE06, relaxed": 3.27}}}], "level_(+2/0)_from_the_conduction_edge_eV": {"r²SCAN": -0.02, "HSE06": -0.16, "DD-PBE0": -0.62, "HISS": -0.45, "HSE06, relaxed": -0.22}, "that_level_with_the_lower_forms_one_hop_away_eV": {"r²SCAN": -0.05, "HSE06": -0.23, "DD-PBE0": -0.7, "HISS": -0.54, "HSE06, relaxed": -0.33}, "stable_charge_at_the_conduction_edge,_before_any_hop": {"r²SCAN": "0", "HSE06": "0", "DD-PBE0": "0", "HISS": "0", "HSE06, relaxed": "0"}, "those_methods_agree_on_it": true, "levels_with_every_charge_at_the_chosen_site_eV": {"(+2/0)": {"r²SCAN": -0.78, "HSE06": -0.94, "DD-PBE0": -1.42, "HISS": -1.31, "HSE06, relaxed": -0.98}, "(+2/+1)": {"r²SCAN": -0.29, "HSE06": -0.5, "DD-PBE0": -1.01, "HISS": -0.95, "HSE06, relaxed": -0.55}, "(+1/0)": {"r²SCAN": -1.26, "HSE06": -1.37, "DD-PBE0": -1.82, "HISS": -1.66, "HSE06, relaxed": -1.4}}, "correlation_energy_U_there,_the_second_electron's_level_less_the_first's_eV": {"r²SCAN": -0.97, "HSE06": -0.87, "DD-PBE0": -0.81, "HISS": -0.71, "HSE06, relaxed": -0.85}, "note_on_the_runs": "A run of rough relaxations has up to four, with the time of all and the steps of the longest.", "run_times": ["rough r²SCAN relaxations of a search, in our DFT code, 40 runs (153 to 154 atoms): 51 to 1,465 s each on 4 vCPUs (AMD EPYC, Intel Xeon).", "relaxations with a learned potential, and not DFT, 2 runs (153 atoms): 3 to 4 s each on one shared H100.", "r²SCAN relaxation and single point, in our DFT code, 6 runs (153 to 154 atoms): 153 to 1,029 s each on 8 vCPUs (AMD EPYC, Intel Xeon).", "single points in HSE06, DD-PBE0, HISS, with the search for lower states, in our DFT code, 4 runs (153 to 154 atoms): 35 to 50 s each on one H100.", "HSE06 relaxation and single point, in our DFT code, 3 runs (153 to 154 atoms): 22 to 27 s each on one H100.", "single points in HSE06, DD-PBE0, HISS, with the search for lower states, in our DFT code (153 atoms): 3,970 s on 16 vCPUs (AMD EPYC).", "HSE06 relaxation and single point, in our DFT code, 2 runs (153 atoms): 776 to 1,800 s each on 16 vCPUs (AMD EPYC, Intel Xeon).", "the molecule O₂ in each method, in our DFT code (2 atoms): 476 s on 8 vCPUs (Intel Xeon).", "r²SCAN force constants by finite differences, in our DFT code (154 atoms): 364 s on 8 vCPUs (Intel Xeon).", "single points in r²SCAN, HSE06, DD-PBE0, HISS, with the search for lower states, in our DFT code (154 atoms): 129 s on one H100.", "single points in HSE06, with the search for lower states, in our DFT code (154 atoms): 35 s on one H100."]}